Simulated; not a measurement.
{"formula": "YNi(SO4)(OH)3", "space_group": "Pnma", "property": "infrared spectrum", "method": {"name": "r²SCAN+U (U = 2.4 eV on Ni), from the harmonic vibrations at Γ and the Born charges, with those charges from Berry phases, and with the electronic permittivity in HSE06", "program": "dft", "known_error": "In our tests of r²SCAN on 200 measured infrared and Raman lines of 41 crystals, half of the frequencies were within 1.6% and nine in ten within 7%, soft ones worst, but no intensity was compared with a measurement; none of those tests was on a magnet."}, "notes": ["In our tests HSE06's electronic permittivity was 5% below the measured one in MnO, and 7 to 25% below PBEsol+U's in four oxides.", "By symmetry, the optical modes are 21Ag + 15B1g + 21B2g + 15B3g, seen in Raman spectra alone; 23B1u + 17B2u + 23B3u, seen in infrared spectra alone; and 18Au, seen in neither.", "Only a few kinds of bond are examined in naming a mode's motion, so it may also stretch others.", "The lines are at their harmonic, transverse frequencies. Stability away from Γ wasn't calculated. Intensities are areas, averaged over directions and for a mole of the formula as it's written. A relative one has the largest as 100, and is null where symmetry forbids the line. Brackets give the direction of the field that is absorbed. Only the main shares of the kinetic energy are given.", "Harmonic stretches of bonds to H lie several per cent above the real ones.", "The remaining notes are on the crystal's structure and ground state.", "In our tests on oxides of divalent Mn or Ni, the gap in r²SCAN with a U was mostly too narrow, by up to 1.8 eV.", "r²SCAN+U can choose the wrong magnetic order, or give one to a crystal that really has none."], "caution": "Some of these results are doubtful; see the notes after them.", "structure": {"cell": {"a": 6.965, "b": 7.249, "c": 10.301}, "sites": [["Y", "4c", 0.2395, 0.25, 0.1977], ["Ni", "4a", 0, 0, 0], ["H", "4c", 0.23, 0.25, 0.9264], ["H", "8d", 0.0235, 0.0485, 0.7622], ["S", "4c", 0.1205, 0.25, 0.5542], ["O", "4c", 0.0517, 0.25, 0.4171], ["O", "4c", 0.1268, 0.25, 0.9901], ["O", "4c", 0.4602, 0.25, 0.853], ["O", "8d", 0.0467, 0.5665, 0.8081], ["O", "8d", 0.2372, 0.082, 0.576]], "relaxed_in": "r²SCAN+U (U = 2.4 eV on Ni)", "starting_structure": "a measured one from the Crystallography Open Database"}, "values": {"infrared_active_lines": 63, "strongest_line_cm-1": 1099, "its_intensity_km_per_mol": 980, "total_intensity_km_per_mol": 8830, "highest_polar_longitudinal_frequency_cm-1": 3641, "lines": [{"frequency_cm-1": 51, "symmetry": "Au", "relative_intensity": null, "raman_active": false, "kinetic_energy": "Y 46%, O 33%"}, {"frequency_cm-1": 81, "symmetry": "B3g", "relative_intensity": null, "raman_active": true, "kinetic_energy": "Y 79%, O 18%"}, {"frequency_cm-1": 88, "symmetry": "B1g", "relative_intensity": null, "raman_active": true, "kinetic_energy": "Y 79%, O 19%"}, {"frequency_cm-1": 88, "symmetry": "Au", "relative_intensity": null, "raman_active": false, "kinetic_energy": "O 38%, Ni 31%, Y 22%"}, {"frequency_cm-1": 90, "symmetry": "B2u (∥ b)", "relative_intensity": 8, "raman_active": false, "kinetic_energy": "Y 41%, O 33%, Ni 18%"}, {"frequency_cm-1": 93, "symmetry": "Ag", "relative_intensity": null, "raman_active": true, "kinetic_energy": "Y 81%, O 15%"}, {"frequency_cm-1": 95, "symmetry": "B1u (∥ c)", "relative_intensity": 0, "raman_active": false, "kinetic_energy": "O 45%, Ni 33%, S 20%"}, {"frequency_cm-1": 104, "symmetry": "B1g", "relative_intensity": null, "raman_active": true, "kinetic_energy": "O 99%", "motion": "turns SO₄ groups"}, {"frequency_cm-1": 106, "symmetry": "B3u (∥ a)", "relative_intensity": 2, "raman_active": false, "kinetic_energy": "Y 62%, O 20%"}, {"frequency_cm-1": 107, "symmetry": "B3g", "relative_intensity": null, "raman_active": true, "kinetic_energy": "O 94%", "motion": "turns SO₄ groups"}, {"frequency_cm-1": 130, "symmetry": "B1g", "relative_intensity": null, "raman_active": true, "kinetic_energy": "O 70%, S 29%", "motion": "shifts SO₄ groups"}, {"frequency_cm-1": 131, "symmetry": "B2g", "relative_intensity": null, "raman_active": true, "kinetic_energy": "O 63%, S 26%", "motion": "shifts SO₄ groups"}, {"frequency_cm-1": 136, "symmetry": "Ag", "relative_intensity": null, "raman_active": true, "kinetic_energy": "O 47%, Y 41%"}, {"frequency_cm-1": 141, "symmetry": "B3g", "relative_intensity": null, "raman_active": true, "kinetic_energy": "O 67%, S 27%", "motion": "shifts SO₄ groups"}, {"frequency_cm-1": 143, "symmetry": "Au", "relative_intensity": null, "raman_active": false, "kinetic_energy": "O 48%, Ni 30%"}, {"frequency_cm-1": 145, "symmetry": "B2u (∥ b)", "relative_intensity": 5, "raman_active": false, "kinetic_energy": "O 53%, Ni 33%"}, {"frequency_cm-1": 150, "symmetry": "B3u (∥ a)", "relative_intensity": 0, "raman_active": false, "kinetic_energy": "Ni 41%, O 32%, Y 24%"}, {"frequency_cm-1": 152, "symmetry": "B2u (∥ b)", "relative_intensity": 2, "raman_active": false, "kinetic_energy": "O 57%, Ni 41%"}, {"frequency_cm-1": 153, "symmetry": "B2g", "relative_intensity": null, "raman_active": true, "kinetic_energy": "Y 71%, O 25%"}, {"frequency_cm-1": 157, "symmetry": "Au", "relative_intensity": null, "raman_active": false, "kinetic_energy": "O 57%, Ni 32%"}, {"frequency_cm-1": 158, "symmetry": "B1u (∥ c)", "relative_intensity": 10, "raman_active": false, "kinetic_energy": "Y 48%, O 26%, Ni 21%"}, {"frequency_cm-1": 161, "symmetry": "Ag", "relative_intensity": null, "raman_active": true, "kinetic_energy": "O 49%, Y 33%, S 17%"}, {"frequency_cm-1": 170, "symmetry": "B3u (∥ a)", "relative_intensity": 2, "raman_active": false, "kinetic_energy": "O 55%, S 24%", "motion": "shifts SO₄ groups"}, {"frequency_cm-1": 173, "symmetry": "Au", "relative_intensity": null, "raman_active": false, "kinetic_energy": "O 55%, Ni 43%"}, {"frequency_cm-1": 178, "symmetry": "Ag", "relative_intensity": null, "raman_active": true, "kinetic_energy": "O 64%, S 21%", "motion": "shifts SO₄ groups"}, {"frequency_cm-1": 180, "symmetry": "B2u (∥ b)", "relative_intensity": 0, "raman_active": false, "kinetic_energy": "O 62%, Ni 35%", "motion": "turns SO₄ groups"}, {"frequency_cm-1": 183, "symmetry": "B1u (∥ c)", "relative_intensity": 4, "raman_active": false, "kinetic_energy": "O 73%"}, {"frequency_cm-1": 183, "symmetry": "B2g", "relative_intensity": null, "raman_active": true, "kinetic_energy": "O 73%, S 24%", "motion": "shifts SO₄ groups"}, {"frequency_cm-1": 184, "symmetry": "B3u (∥ a)", "relative_intensity": 0, "raman_active": false, "kinetic_energy": "O 70%, Ni 27%", "motion": "turns SO₄ groups"}, {"frequency_cm-1": 185, "symmetry": "B3u (∥ a)", "relative_intensity": 11, "raman_active": false, "kinetic_energy": "Y 43%, O 26%, Ni 20%"}, {"frequency_cm-1": 189, "symmetry": "B1u (∥ c)", "relative_intensity": 5, "raman_active": false, "kinetic_energy": "O 36%, Ni 32%, Y 20%"}, {"frequency_cm-1": 196, "symmetry": "Au", "relative_intensity": null, "raman_active": false, "kinetic_energy": "Ni 65%, O 31%"}, {"frequency_cm-1": 201, "symmetry": "B2u (∥ b)", "relative_intensity": 2, "raman_active": false, "kinetic_energy": "Ni 62%, O 30%"}, {"frequency_cm-1": 206, "symmetry": "B1u (∥ c)", "relative_intensity": 2, "raman_active": false, "kinetic_energy": "Ni 40%, Y 34%, O 24%"}, {"frequency_cm-1": 219, "symmetry": "B2g", "relative_intensity": null, "raman_active": true, "kinetic_energy": "O 89%", "motion": "turns SO₄ groups"}, {"frequency_cm-1": 221, "symmetry": "B1g", "relative_intensity": null, "raman_active": true, "kinetic_energy": "O 97%", "motion": "turns SO₄ groups"}, {"frequency_cm-1": 221, "symmetry": "Ag", "relative_intensity": null, "raman_active": true, "kinetic_energy": "O 85%", "motion": "turns SO₄ groups"}, {"frequency_cm-1": 226, "symmetry": "B3g", "relative_intensity": null, "raman_active": true, "kinetic_energy": "O 98%", "motion": "turns SO₄ groups"}, {"frequency_cm-1": 239, "symmetry": "B2g", "relative_intensity": null, "raman_active": true, "kinetic_energy": "Y 87%"}, {"frequency_cm-1": 246, "symmetry": "B3u (∥ a)", "relative_intensity": 6, "raman_active": false, "kinetic_energy": "Ni 77%, O 17%"}, {"frequency_cm-1": 252, "symmetry": "B2u (∥ b)", "relative_intensity": 5, "raman_active": false, "kinetic_energy": "O 71%, Ni 24%"}, {"frequency_cm-1": 253, "symmetry": "Au", "relative_intensity": null, "raman_active": false, "kinetic_energy": "O 68%, Ni 27%"}, {"frequency_cm-1": 266, "symmetry": "B1u (∥ c)", "relative_intensity": 0, "raman_active": false, "kinetic_energy": "Ni 45%, O 38%", "motion": "stretches Ni–O"}, {"frequency_cm-1": 267, "symmetry": "B3g", "relative_intensity": null, "raman_active": true, "kinetic_energy": "O 89%", "motion": "shifts OH groups"}, {"frequency_cm-1": 268, "symmetry": "B1g", "relative_intensity": null, "raman_active": true, "kinetic_energy": "O 94%", "motion": "shifts OH groups"}, {"frequency_cm-1": 279, "symmetry": "B3u (∥ a)", "relative_intensity": 6, "raman_active": false, "kinetic_energy": "O 44%, Ni 42%"}, {"frequency_cm-1": 281, "symmetry": "Ag", "relative_intensity": null, "raman_active": true, "kinetic_energy": "O 84%", "motion": "shifts OH groups"}, {"frequency_cm-1": 283, "symmetry": "B1u (∥ c)", "relative_intensity": 0, "raman_active": false, "kinetic_energy": "O 40%, Ni 33%, Y 23%"}, {"frequency_cm-1": 288, "symmetry": "B2u (∥ b)", "relative_intensity": 0, "raman_active": false, "kinetic_energy": "O 66%, Ni 30%", "motion": "shifts OH groups"}, {"frequency_cm-1": 292, "symmetry": "B2g", "relative_intensity": null, "raman_active": true, "kinetic_energy": "O 87%", "motion": "shifts OH groups"}, {"frequency_cm-1": 295, "symmetry": "Au", "relative_intensity": null, "raman_active": false, "kinetic_energy": "O 75%, Ni 18%", "motion": "shifts OH groups"}, {"frequency_cm-1": 301, "symmetry": "B3u (∥ a)", "relative_intensity": 24, "raman_active": false, "kinetic_energy": "O 80%", "motion": "shifts OH groups"}, {"frequency_cm-1": 326, "symmetry": "B3g", "relative_intensity": null, "raman_active": true, "kinetic_energy": "O 92%", "motion": "shifts OH groups"}, {"frequency_cm-1": 327, "symmetry": "B1u (∥ c)", "relative_intensity": 0, "raman_active": false, "kinetic_energy": "O 61%, Ni 21%", "motion": "shifts OH groups"}, {"frequency_cm-1": 345, "symmetry": "Ag", "relative_intensity": null, "raman_active": true, "kinetic_energy": "O 91%", "motion": "shifts OH groups"}, {"frequency_cm-1": 349, "symmetry": "Au", "relative_intensity": null, "raman_active": false, "kinetic_energy": "O 80%", "motion": "shifts OH groups"}, {"frequency_cm-1": 357, "symmetry": "B1g", "relative_intensity": null, "raman_active": true, "kinetic_energy": "O 80%", "motion": "shifts OH groups"}, {"frequency_cm-1": 362, "symmetry": "Ag", "relative_intensity": null, "raman_active": true, "kinetic_energy": "O 86%", "motion": "shifts OH groups"}, {"frequency_cm-1": 366, "symmetry": "B2g", "relative_intensity": null, "raman_active": true, "kinetic_energy": "O 90%", "motion": "shifts OH groups"}, {"frequency_cm-1": 369, "symmetry": "B2g", "relative_intensity": null, "raman_active": true, "kinetic_energy": "O 89%", "motion": "shifts OH groups"}, {"frequency_cm-1": 371, "symmetry": "B2u (∥ b)", "relative_intensity": 14, "raman_active": false, "kinetic_energy": "O 75%", "motion": "shifts OH groups"}, {"frequency_cm-1": 391, "symmetry": "B1u (∥ c)", "relative_intensity": 16, "raman_active": false, "kinetic_energy": "O 79%", "motion": "shifts OH groups"}, {"frequency_cm-1": 394, "symmetry": "B3u (∥ a)", "relative_intensity": 9, "raman_active": false, "kinetic_energy": "O 77%, Ni 15%", "motion": "shifts OH groups"}, {"frequency_cm-1": 404, "symmetry": "B3g", "relative_intensity": null, "raman_active": true, "kinetic_energy": "O 93%", "motion": "shifts OH groups"}, {"frequency_cm-1": 410, "symmetry": "B1g", "relative_intensity": null, "raman_active": true, "kinetic_energy": "O 93%", "motion": "shifts OH groups"}, {"frequency_cm-1": 416, "symmetry": "B1u (∥ c)", "relative_intensity": 5, "raman_active": false, "kinetic_energy": "O 82%", "motion": "shifts OH groups"}, {"frequency_cm-1": 418, "symmetry": "B3u (∥ a)", "relative_intensity": 3, "raman_active": false, "kinetic_energy": "O 87%", "motion": "shifts OH groups"}, {"frequency_cm-1": 428, "symmetry": "Au", "relative_intensity": null, "raman_active": false, "kinetic_energy": "O 85%", "motion": "shifts OH groups"}, {"frequency_cm-1": 431, "symmetry": "B2g", "relative_intensity": null, "raman_active": true, "kinetic_energy": "O 93%"}, {"frequency_cm-1": 440, "symmetry": "B1u (∥ c)", "relative_intensity": 11, "raman_active": false, "kinetic_energy": "O 86%", "motion": "shifts OH groups"}, {"frequency_cm-1": 442, "symmetry": "B3u (∥ a)", "relative_intensity": 0, "raman_active": false, "kinetic_energy": "O 91%", "motion": "bends SO₄ groups"}, {"frequency_cm-1": 443, "symmetry": "B2u (∥ b)", "relative_intensity": 5, "raman_active": false, "kinetic_energy": "O 88%", "motion": "shifts OH groups"}, {"frequency_cm-1": 443, "symmetry": "Ag", "relative_intensity": null, "raman_active": true, "kinetic_energy": "O 97%", "motion": "bends SO₄ groups"}, {"frequency_cm-1": 451, "symmetry": "Ag", "relative_intensity": null, "raman_active": true, "kinetic_energy": "O 92%", "motion": "shifts OH groups"}, {"frequency_cm-1": 460, "symmetry": "B3g", "relative_intensity": null, "raman_active": true, "kinetic_energy": "O 99%", "motion": "bends SO₄ groups"}, {"frequency_cm-1": 462, "symmetry": "B1g", "relative_intensity": null, "raman_active": true, "kinetic_energy": "O 98%", "motion": "bends SO₄ groups"}, {"frequency_cm-1": 465, "symmetry": "B2g", "relative_intensity": null, "raman_active": true, "kinetic_energy": "O 94%", "motion": "shifts OH groups"}, {"frequency_cm-1": 466, "symmetry": "B3u (∥ a)", "relative_intensity": 2, "raman_active": false, "kinetic_energy": "O 85%", "motion": "shifts OH groups"}, {"frequency_cm-1": 473, "symmetry": "Au", "relative_intensity": null, "raman_active": false, "kinetic_energy": "O 96%", "motion": "bends SO₄ groups"}, {"frequency_cm-1": 474, "symmetry": "B2u (∥ b)", "relative_intensity": 4, "raman_active": false, "kinetic_energy": "O 93%", "motion": "bends SO₄ groups"}, {"frequency_cm-1": 478, "symmetry": "Ag", "relative_intensity": null, "raman_active": true, "kinetic_energy": "O 95%", "motion": "shifts OH groups"}, {"frequency_cm-1": 482, "symmetry": "B1u (∥ c)", "relative_intensity": 9, "raman_active": false, "kinetic_energy": "O 85%"}, {"frequency_cm-1": 487, "symmetry": "B1u (∥ c)", "relative_intensity": 4, "raman_active": false, "kinetic_energy": "O 92%", "motion": "shifts OH groups"}, {"frequency_cm-1": 489, "symmetry": "B3u (∥ a)", "relative_intensity": 1, "raman_active": false, "kinetic_energy": "O 83%", "motion": "shifts OH groups"}, {"frequency_cm-1": 494, "symmetry": "Au", "relative_intensity": null, "raman_active": false, "kinetic_energy": "O 77%, Ni 17%", "motion": "shifts OH groups"}, {"frequency_cm-1": 495, "symmetry": "B2u (∥ b)", "relative_intensity": 13, "raman_active": false, "kinetic_energy": "O 78%, Ni 16%", "motion": "shifts OH groups"}, {"frequency_cm-1": 501, "symmetry": "B3g", "relative_intensity": null, "raman_active": true, "kinetic_energy": "O 94%", "motion": "shifts OH groups"}, {"frequency_cm-1": 502, "symmetry": "B2g", "relative_intensity": null, "raman_active": true, "kinetic_energy": "O 88%", "motion": "shifts OH groups"}, {"frequency_cm-1": 507, "symmetry": "B1g", "relative_intensity": null, "raman_active": true, "kinetic_energy": "O 93%", "motion": "shifts OH groups"}, {"frequency_cm-1": 595, "symmetry": "B3u (∥ a)", "relative_intensity": 8, "raman_active": false, "kinetic_energy": "O 74%, S 23%", "motion": "bends SO₄ groups"}, {"frequency_cm-1": 596, "symmetry": "B1u (∥ c)", "relative_intensity": 0, "raman_active": false, "kinetic_energy": "O 73%, S 23%", "motion": "bends SO₄ groups"}, {"frequency_cm-1": 596, "symmetry": "Ag", "relative_intensity": null, "raman_active": true, "kinetic_energy": "O 74%, S 24%", "motion": "bends SO₄ groups"}, {"frequency_cm-1": 597, "symmetry": "B2g", "relative_intensity": null, "raman_active": true, "kinetic_energy": "O 72%, S 24%", "motion": "bends SO₄ groups"}, {"frequency_cm-1": 616, "symmetry": "Au", "relative_intensity": null, "raman_active": false, "kinetic_energy": "O 71%, S 26%", "motion": "bends SO₄ groups"}, {"frequency_cm-1": 618, "symmetry": "B2u (∥ b)", "relative_intensity": 7, "raman_active": false, "kinetic_energy": "O 72%, S 25%", "motion": "bends SO₄ groups"}, {"frequency_cm-1": 627, "symmetry": "B3g", "relative_intensity": null, "raman_active": true, "kinetic_energy": "O 74%, S 25%", "motion": "bends SO₄ groups"}, {"frequency_cm-1": 627, "symmetry": "B1g", "relative_intensity": null, "raman_active": true, "kinetic_energy": "O 75%, S 23%", "motion": "bends SO₄ groups"}, {"frequency_cm-1": 632, "symmetry": "Ag", "relative_intensity": null, "raman_active": true, "kinetic_energy": "O 79%, S 20%", "motion": "bends SO₄ groups"}, {"frequency_cm-1": 636, "symmetry": "B1u (∥ c)", "relative_intensity": 9, "raman_active": false, "kinetic_energy": "O 79%, S 19%", "motion": "bends SO₄ groups"}, {"frequency_cm-1": 637, "symmetry": "B2g", "relative_intensity": null, "raman_active": true, "kinetic_energy": "O 79%, S 19%", "motion": "bends SO₄ groups"}, {"frequency_cm-1": 642, "symmetry": "B3u (∥ a)", "relative_intensity": 5, "raman_active": false, "kinetic_energy": "O 82%, S 17%", "motion": "bends SO₄ groups"}, {"frequency_cm-1": 770, "symmetry": "B1g", "relative_intensity": null, "raman_active": true, "kinetic_energy": "H 94%", "motion": "turns OH groups"}, {"frequency_cm-1": 771, "symmetry": "B2u (∥ b)", "relative_intensity": 4, "raman_active": false, "kinetic_energy": "H 94%", "motion": "turns OH groups"}, {"frequency_cm-1": 779, "symmetry": "Ag", "relative_intensity": null, "raman_active": true, "kinetic_energy": "H 94%", "motion": "turns OH groups"}, {"frequency_cm-1": 782, "symmetry": "B3u (∥ a)", "relative_intensity": 42, "raman_active": false, "kinetic_energy": "H 94%", "motion": "turns OH groups"}, {"frequency_cm-1": 789, "symmetry": "B3g", "relative_intensity": null, "raman_active": true, "kinetic_energy": "H 93%", "motion": "turns OH groups"}, {"frequency_cm-1": 793, "symmetry": "Au", "relative_intensity": null, "raman_active": false, "kinetic_energy": "H 93%", "motion": "turns OH groups"}, {"frequency_cm-1": 795, "symmetry": "B1u (∥ c)", "relative_intensity": 19, "raman_active": false, "kinetic_energy": "H 89%", "motion": "turns OH groups"}, {"frequency_cm-1": 808, "symmetry": "B2g", "relative_intensity": null, "raman_active": true, "kinetic_energy": "H 88%", "motion": "turns OH groups"}, {"frequency_cm-1": 875, "symmetry": "B3u (∥ a)", "relative_intensity": 3, "raman_active": false, "kinetic_energy": "H 92%", "motion": "turns OH groups"}, {"frequency_cm-1": 880, "symmetry": "Ag", "relative_intensity": null, "raman_active": true, "kinetic_energy": "H 93%", "motion": "turns OH groups"}, {"frequency_cm-1": 912, "symmetry": "B1u (∥ c)", "relative_intensity": 5, "raman_active": false, "kinetic_energy": "H 92%", "motion": "turns OH groups"}, {"frequency_cm-1": 913, "symmetry": "B1g", "relative_intensity": null, "raman_active": true, "kinetic_energy": "H 92%", "motion": "turns OH groups"}, {"frequency_cm-1": 917, "symmetry": "B2g", "relative_intensity": null, "raman_active": true, "kinetic_energy": "H 92%", "motion": "turns OH groups"}, {"frequency_cm-1": 919, "symmetry": "B3g", "relative_intensity": null, "raman_active": true, "kinetic_energy": "H 87%", "motion": "turns OH groups"}, {"frequency_cm-1": 924, "symmetry": "B2u (∥ b)", "relative_intensity": 3, "raman_active": false, "kinetic_energy": "H 94%", "motion": "turns OH groups"}, {"frequency_cm-1": 924, "symmetry": "Au", "relative_intensity": null, "raman_active": false, "kinetic_energy": "H 84%", "motion": "turns OH groups"}, {"frequency_cm-1": 950, "symmetry": "B1u (∥ c)", "relative_intensity": 55, "raman_active": false, "kinetic_energy": "H 77%, O 17%", "motion": "turns OH groups"}, {"frequency_cm-1": 952, "symmetry": "Ag", "relative_intensity": null, "raman_active": true, "kinetic_energy": "H 90%", "motion": "turns OH groups"}, {"frequency_cm-1": 955, "symmetry": "B3u (∥ a)", "relative_intensity": 15, "raman_active": false, "kinetic_energy": "H 88%", "motion": "turns OH groups"}, {"frequency_cm-1": 961, "symmetry": "B1g", "relative_intensity": null, "raman_active": true, "kinetic_energy": "H 92%", "motion": "turns OH groups"}, {"frequency_cm-1": 964, "symmetry": "B3g", "relative_intensity": null, "raman_active": true, "kinetic_energy": "H 91%", "motion": "turns OH groups"}, {"frequency_cm-1": 971, "symmetry": "B2u (∥ b)", "relative_intensity": 22, "raman_active": false, "kinetic_energy": "H 91%", "motion": "turns OH groups"}, {"frequency_cm-1": 972, "symmetry": "B2g", "relative_intensity": null, "raman_active": true, "kinetic_energy": "H 76%, O 22%", "motion": "turns OH groups"}, {"frequency_cm-1": 975, "symmetry": "Au", "relative_intensity": null, "raman_active": false, "kinetic_energy": "H 90%", "motion": "turns OH groups"}, {"frequency_cm-1": 997, "symmetry": "Ag", "relative_intensity": null, "raman_active": true, "kinetic_energy": "O 96%", "motion": "stretches S–O symmetrically"}, {"frequency_cm-1": 999, "symmetry": "B2g", "relative_intensity": null, "raman_active": true, "kinetic_energy": "O 83%, H 15%", "motion": "stretches S–O symmetrically"}, {"frequency_cm-1": 1000, "symmetry": "B1u (∥ c)", "relative_intensity": 0, "raman_active": false, "kinetic_energy": "O 92%", "motion": "stretches S–O symmetrically"}, {"frequency_cm-1": 1000, "symmetry": "B3u (∥ a)", "relative_intensity": 0, "raman_active": false, "kinetic_energy": "O 93%", "motion": "stretches S–O symmetrically"}, {"frequency_cm-1": 1078, "symmetry": "B2g", "relative_intensity": null, "raman_active": true, "kinetic_energy": "O 57%, S 40%", "motion": "stretches S–O antisymmetrically"}, {"frequency_cm-1": 1079, "symmetry": "Ag", "relative_intensity": null, "raman_active": true, "kinetic_energy": "O 56%, S 40%", "motion": "stretches S–O antisymmetrically"}, {"frequency_cm-1": 1099, "symmetry": "B2u (∥ b)", "relative_intensity": 100, "raman_active": false, "kinetic_energy": "O 57%, S 42%", "motion": "stretches S–O antisymmetrically"}, {"frequency_cm-1": 1099, "symmetry": "B1u (∥ c)", "relative_intensity": 42, "raman_active": false, "kinetic_energy": "O 50%, S 39%", "motion": "stretches S–O antisymmetrically"}, {"frequency_cm-1": 1115, "symmetry": "Au", "relative_intensity": null, "raman_active": false, "kinetic_energy": "O 51%, S 39%", "motion": "stretches S–O antisymmetrically"}, {"frequency_cm-1": 1116, "symmetry": "B3u (∥ a)", "relative_intensity": 70, "raman_active": false, "kinetic_energy": "O 55%, S 43%", "motion": "stretches S–O antisymmetrically"}, {"frequency_cm-1": 1133, "symmetry": "B1g", "relative_intensity": null, "raman_active": true, "kinetic_energy": "O 55%, S 42%", "motion": "stretches S–O antisymmetrically"}, {"frequency_cm-1": 1136, "symmetry": "B3g", "relative_intensity": null, "raman_active": true, "kinetic_energy": "O 51%, S 40%", "motion": "stretches S–O antisymmetrically"}, {"frequency_cm-1": 1138, "symmetry": "Ag", "relative_intensity": null, "raman_active": true, "kinetic_energy": "O 55%, S 45%", "motion": "stretches S–O antisymmetrically"}, {"frequency_cm-1": 1156, "symmetry": "B2g", "relative_intensity": null, "raman_active": true, "kinetic_energy": "O 53%, S 43%", "motion": "stretches S–O antisymmetrically"}, {"frequency_cm-1": 1159, "symmetry": "B1u (∥ c)", "relative_intensity": 18, "raman_active": false, "kinetic_energy": "O 52%, S 44%", "motion": "stretches S–O antisymmetrically"}, {"frequency_cm-1": 1161, "symmetry": "B3u (∥ a)", "relative_intensity": 19, "raman_active": false, "kinetic_energy": "O 54%, S 45%", "motion": "stretches S–O antisymmetrically"}, {"frequency_cm-1": 3547, "symmetry": "B1u (∥ c)", "relative_intensity": 42, "raman_active": false, "kinetic_energy": "H 94%", "motion": "stretches O–H"}, {"frequency_cm-1": 3548, "symmetry": "Ag", "relative_intensity": null, "raman_active": true, "kinetic_energy": "H 94%", "motion": "stretches O–H"}, {"frequency_cm-1": 3551, "symmetry": "B3u (∥ a)", "relative_intensity": 82, "raman_active": false, "kinetic_energy": "H 94%", "motion": "stretches O–H"}, {"frequency_cm-1": 3552, "symmetry": "B2g", "relative_intensity": null, "raman_active": true, "kinetic_energy": "H 94%", "motion": "stretches O–H"}, {"frequency_cm-1": 3606, "symmetry": "Au", "relative_intensity": null, "raman_active": false, "kinetic_energy": "H 94%", "motion": "stretches O–H"}, {"frequency_cm-1": 3607, "symmetry": "B2u (∥ b)", "relative_intensity": 96, "raman_active": false, "kinetic_energy": "H 94%", "motion": "stretches O–H"}, {"frequency_cm-1": 3607, "symmetry": "B3g", "relative_intensity": null, "raman_active": true, "kinetic_energy": "H 94%", "motion": "stretches O–H"}, {"frequency_cm-1": 3608, "symmetry": "B1g", "relative_intensity": null, "raman_active": true, "kinetic_energy": "H 94%", "motion": "stretches O–H"}, {"frequency_cm-1": 3633, "symmetry": "B1u (∥ c)", "relative_intensity": 40, "raman_active": false, "kinetic_energy": "H 94%", "motion": "stretches O–H"}, {"frequency_cm-1": 3636, "symmetry": "Ag", "relative_intensity": null, "raman_active": true, "kinetic_energy": "H 94%", "motion": "stretches O–H"}, {"frequency_cm-1": 3638, "symmetry": "B3u (∥ a)", "relative_intensity": 3, "raman_active": false, "kinetic_energy": "H 94%", "motion": "stretches O–H"}, {"frequency_cm-1": 3639, "symmetry": "B2g", "relative_intensity": null, "raman_active": true, "kinetic_energy": "H 94%", "motion": "stretches O–H"}]}, "ground_state": {"method": "r²SCAN+U", "program": "dft", "energy_above_hull_meV_per_atom": 0, "magnetic_order": "antiferromagnetic"}, "notes_on_the_results": {"notes": ["The second strongest line, at 3607 cm⁻¹, is 96% as strong as the strongest, so a small error could make them change places.", "The Born charges, as means over directions and each element's atoms, are 3.77 for Y, 2.02 for Ni, 0.52 for H, 3.79 for S and −1.59 for O. A line's dipole needn't follow from the mean Born charges, since their principal values run from 0.30 to 1.06 for H and from −2.84 to −0.88 for O."]}, "run_times": {"this_property": ["r²SCAN+U finite-difference Γ-point phonons with their ground state (52 atoms, 24 k-points, spin-polarised): 64 min on 16 vCPUs (Intel Xeon).", "r²SCAN+U single point with Berry-phase polarisation, 46 runs (52 atoms, 48 k-points, spin-polarised): 18 s to 3.0 min each on 16 vCPUs, summing to 49 min.", "HSE06 single point (52 atoms, 8 k-points, spin-polarised): 38 s on 16 vCPUs (AMD EPYC).", "HSE06 DFPT permittivity and Born charges with their ground state (52 atoms, 8 k-points, further k-points of its own for the field's response, spin-polarised): 8.0 min on 32 vCPUs (AMD EPYC).", "Together these used 35 vCPU-hours."]}}